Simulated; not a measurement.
{"material": "Zr on BP(110)", "family": "semiconductors under one contact", "design": {"semiconductor": "BP", "face": "(110)", "contact": "Zr"}, "name": "Zr on BP(110)", "semiconductor": "BP", "semiconductor_face": "(110)", "contact": "Zr", "contact_structure": "hcp", "contact_space_group": "P6_3/mmc", "spin": "none, so any magnetic order is left out", "terminating_element": null, "segregated_element": null, "method": "Periodic cells of alternating semiconductor and contact, each with two interfaces and its own orientation of the contact, which takes the strain. The learned potential PET-MAD chose each cell's endings and arrangement. Our DFT code then relaxed all but the semiconductor's middle in r²SCAN (PAW, 480 eV). A barrier joins r²SCAN's Fermi level to the bulk's HSE06 band edges through the electrostatic potential in that middle, with spin–orbit coupling in the valence edge. It and the interface energy are means of the cell's two interfaces. The interface energy is against the bulk semiconductor and the strained contact, whose strain energy is the learned potential's, at the chemical potentials given, which are in the middle of any range that is left free, and against the pure element for any added atoms. That with no reservoir has each cell at the potentials that favour it least, of those that the two crystals allow. A relaxation has settled once its forces are under 0.12 eV/Å and the next step promises under 0.03 eV, or once they are under 0.35 eV/Å and two steps have gained under 0.03 eV.", "check_against_measurements": {"summary": "The calculated electron barriers were compared with 84 published values, for cleanly laid metals and a few silicides on 16 semiconductors, and their difference between two semiconductors under one contact was 0.42 eV off (root mean square), or 0.38 eV without two partly finished cases. Diamond, SiC, GaN and ZnO were then set aside, as their barriers had been 0.6 to 1.2 eV off in separate checks of changing the contact, and on the other eleven it was 0.30 eV off, against 0.58 eV for predicting none, with barriers that were 0.16 eV too low on average, and nearly 0.4 eV on ZnS, ZnTe and CdTe. The difference between two contacts on one III–V crystal was worse than predicting none, and so was that between two nitrides or other such compounds on Si or Ge. On Ge, counting a later comparison, six of the seven contacts that were calculated under 0.35 eV measure 0.49 to 0.60. The ordered alloys, InAs, GaSb, AlSb, AlP, BP, BAs, BeTe, CdSe, the polar faces of CdS, compound contacts on any of these but Si and Ge, hole barriers, interface energies and the effect of changing the face are unchecked.", "properties": {"electron barrier": {"bar": "missed, with an error in a change of 0.42 eV, against a bar of 0.40 and 1.50 for predicting no change, once two partly finished cases are counted", "least_change_taken_as_resolved": "0.45 eV"}}, "failed": {"a barrier's change between two contacts on one III–V crystal": "an error in a change of 0.22 eV, against a bar of 0.40 and 0.17 for predicting no change", "a barrier's change between two nitrides or other such compounds on Si or Ge": "an error in a change of 0.36 eV, against a bar of 0.40 and 0.26 for predicting no change"}}, "notes": ["every interface is clean and at 0 K; the search lets the outer 3 to 4 Å of each crystal mix, which for a reactive metal can take up most or all of the contact, as that may be only 11 Å thick", "the search is short and can miss the lowest arrangement, and the barriers have no image lowering or band bending", "the k-mesh is shifted to leave out the zone's centre, so states at a band's very edge aren't sampled; a negative barrier means that the Fermi level lies in the band, and its size is rough", "VASP supplied the band edges' small steps from the k-mesh to the true extrema, and the spin–orbit shift"], "caution": "Some of these results are doubtful; see the notes after them.", "electron_barrier_eV": 1.05, "hole_barrier_eV": 0.9, "hse06_band_gap_eV": 1.95, "interface_energy_J_per_m2": -1.54, "interface_energy_with_no_reservoir_J_per_m2": -1.14, "values_are": "means over the cells", "cells_without_a_result": 0, "barrier_standard_error_eV": 0.2, "barrier_standard_error_is": "from the difference between a cell's two interfaces", "chemical_potentials_against_the_elements_eV": {"B": -0.48, "P": -0.48, "Zr": 0.0}, "cells": [{"contact_face": "(10-11)", "contact_strains_percent": [6.0, -4.0], "area_angstrom2": 58.1, "formula": "B49P55Zr36", "electron_barrier_eV": 1.05, "hole_barrier_eV": 0.9, "interface_energy_J_per_m2": -1.54, "rough_electron_barriers_at_the_semiconductors_upper_and_lower_faces_from_the_field_in_its_middle_eV": [0.85, 1.25], "k_mesh": [4, 4, 1], "largest_force_eV_per_angstrom": 0.079, "relaxation_settled": true, "thickest_mixed_layer_angstrom": 3.8, "contact_atoms": 36, "contact_atoms_over_3.6_angstrom_from_the_semiconductors": 13, "structure_from_the_learned_potential": {"lattice_angstrom": [[-6.409, 0.0, 0.0], [-3.205, -9.064, 0.0], [2.105, -0.807, 35.207]], "species": ["Zr", "Zr", "Zr", "Zr", "Zr", "Zr", "P", "P", "Zr", "Zr", "Zr", "Zr", "Zr", "Zr", "B", "B", "P", "P", "B", "B", "P", "P", "P", "P", "B", "B", "P", "P", "B", "B", "B", "P", "B", "P", "B", "P", "B", "P", "B", "P", "B", "P", "B", "P", "B", "P", "B", "P", "B", "P", "B", "P", "B", "P", "B", "P", "B", "P", "B", "P", "B", "P", "B", "P", "B", "P", "B", "P", "B", "P", "B", "P", "B", "P", "B", "P", "B", "P", "B", "P", "B", "P", "B", "P", "B", "P", "B", "P", "B", "P", "B", "P", "B", "P", "B", "P", "P", "B", "B", "B", "P", "P", "B", "B", "P", "B", "B", "P", "P", "P", "Zr", "Zr", "Zr", "P", "Zr", "Zr", "Zr", "P", "B", "P", "P", "P", "Zr", "Zr", "Zr", "Zr", "Zr", "Zr", "Zr", "Zr", "Zr", "Zr", "Zr", "Zr", "Zr", "Zr", "Zr", "Zr", "Zr", "Zr"], "cartesian_positions_angstrom": [[-7.988, -7.32, -14.035], [-4.766, -7.438, -14.025], [-1.679, -3.958, -13.401], [-3.259, -1.174, -13.528], [-6.397, -1.225, -13.498], [-4.833, -4.008, -13.371], [-6.406, -7.879, -12.036], [-3.187, -7.886, -12.033], [-8.007, -6.054, -11.017], [-4.798, -6.07, -11.018], [-4.802, -0.415, -10.765], [-3.211, -3.266, -10.667], [-1.6, -0.431, -10.788], [-6.41, -3.272, -10.665], [-4.802, -2.271, -8.876], [-1.598, -2.274, -8.876], [-3.198, -5.701, -8.875], [-6.404, -5.701, -8.876], [-8.006, -6.865, -8.796], [-4.8, -6.862, -8.793], [-6.407, -1.122, -8.784], [-3.197, -1.122, -8.784], [-4.803, -3.381, -7.266], [-1.598, -3.382, -7.266], [-6.405, -4.513, -7.25], [-3.2, -4.513, -7.251], [-8.008, -7.945, -7.212], [-4.803, -7.945, -7.212], [-3.202, -9.064, -7.152], [-6.405, -9.064, -7.151], [-8.009, -6.791, -5.614], [-6.408, -1.142, -5.587], [-4.804, -6.791, -5.613], [-3.202, -1.143, -5.587], [-4.805, -2.273, -5.614], [-6.407, -5.652, -5.628], [-1.6, -2.273, -5.614], [-3.202, -5.652, -5.628], [-6.409, -4.532, -4.006], [-8.012, -7.931, -4.006], [-3.205, -4.532, -4.006], [-4.807, -7.931, -4.006], [-3.205, 0.0, -4.006], [-4.807, -3.399, -4.006], [0.0, 0.0, -4.006], [-1.602, -3.399, -4.006], [-4.807, -2.266, -2.403], [-6.409, -5.665, -2.403], [-1.602, -2.266, -2.403], [-3.205, -5.665, -2.403], [-4.807, -6.798, -2.403], [-3.205, -1.133, -2.403], [-8.012, -6.798, -2.403], [-6.409, -1.133, -2.403], [-3.205, 0.0, -0.801], [-4.807, -3.399, -0.801], [0.0, 0.0, -0.801], [-1.602, -3.399, -0.801], [-3.205, -4.532, -0.801], [-4.807, -7.931, -0.801], [-6.409, -4.532, -0.801], [-8.012, -7.931, -0.801], [-4.807, -6.798, 0.801], [-3.205, -1.133, 0.801], [-8.012, -6.798, 0.801], [-6.409, -1.133, 0.801], [-1.602, -2.266, 0.801], [-3.205, -5.665, 0.801], [-4.807, -2.266, 0.801], [-6.409, -5.665, 0.801], [-3.205, -4.532, 2.403], [-4.807, -7.931, 2.403], [-6.409, -4.532, 2.403], [-8.012, -7.931, 2.403], [0.0, 0.0, 2.403], [-1.602, -3.399, 2.403], [-3.205, 0.0, 2.403], [-4.807, -3.399, 2.403], [-1.602, -2.266, 4.006], [-3.205, -5.665, 4.006], [-4.807, -2.266, 4.006], [-6.409, -5.665, 4.006], [-8.012, -6.798, 4.006], [-6.409, -1.133, 4.006], [-4.807, -6.798, 4.006], [-3.205, -1.133, 4.006], [-0.01, -0.004, 5.61], [-1.601, -3.392, 5.614], [-3.208, -0.016, 5.62], [-4.803, -3.392, 5.614], [-6.407, -4.515, 5.59], [-8.012, -7.943, 5.621], [-3.204, -4.528, 5.605], [-4.818, -7.947, 5.605], [-4.826, -6.769, 7.146], [-6.414, -5.645, 7.17], [-3.216, -5.691, 7.18], [-7.997, -6.767, 7.188], [-1.617, -2.271, 7.242], [-4.804, -2.287, 7.255], [-6.392, -1.136, 7.257], [-3.222, -1.139, 7.272], [-3.175, -8.867, 8.702], [-3.272, -4.642, 8.781], [-1.682, -3.592, 8.819], [-6.428, -4.612, 8.797], [-6.41, -9.021, 8.823], [-4.824, -3.476, 8.86], [-4.835, -7.81, 8.863], [-7.98, -7.835, 8.898], [-1.347, -1.311, 9.763], [-4.91, -5.654, 10.491], [-7.977, -5.579, 10.574], [-5.37, -1.388, 11.093], [-3.215, -8.17, 11.087], [-3.512, -3.005, 11.106], [-6.617, -8.398, 11.25], [-6.567, -4.312, 12.306], [-6.212, -6.244, 12.369], [-1.945, -1.156, 12.37], [-3.268, -5.489, 12.467], [-8.504, -8.658, 13.468], [-6.145, -1.914, 13.634], [-4.54, -7.696, 13.697], [-7.765, -6.381, 14.023], [-4.99, -4.808, 14.202], [-2.256, -3.486, 14.024], [-3.28, -0.683, 14.541], [-4.398, -2.613, 16.522], [-8.921, -8.441, 16.188], [-3.269, -5.458, 16.642], [-1.255, -1.783, 16.63], [-5.767, -7.574, 16.616], [-6.778, -4.651, 16.678], [-2.596, -3.395, 19.098], [-3.979, -0.518, 18.679], [-7.665, -6.456, 19.024], [-5.883, -3.054, 19.187], [-4.034, -9.083, 18.84], [-4.483, -5.982, 19.24]]}, "structure_relaxed_in_r2scan": {"lattice_angstrom": [[-6.409, 0.0, 0.0], [-3.205, -9.064, 0.0], [1.982, -0.802, 35.252]], "species": ["Zr", "Zr", "Zr", "Zr", "Zr", "Zr", "P", "P", "Zr", "Zr", "Zr", "Zr", "Zr", "Zr", "B", "B", "P", "P", "B", "B", "P", "P", "P", "P", "B", "B", "P", "P", "B", "B", "B", "P", "B", "P", "B", "P", "B", "P", "B", "P", "B", "P", "B", "P", "B", "P", "B", "P", "B", "P", "B", "P", "B", "P", "B", "P", "B", "P", "B", "P", "B", "P", "B", "P", "B", "P", "B", "P", "B", "P", "B", "P", "B", "P", "B", "P", "B", "P", "B", "P", "B", "P", "B", "P", "B", "P", "B", "P", "B", "P", "B", "P", "B", "P", "B", "P", "P", "B", "B", "B", "P", "P", "B", "B", "P", "B", "B", "P", "P", "P", "Zr", "Zr", "Zr", "P", "Zr", "Zr", "Zr", "P", "B", "P", "P", "P", "Zr", "Zr", "Zr", "Zr", "Zr", "Zr", "Zr", "Zr", "Zr", "Zr", "Zr", "Zr", "Zr", "Zr", "Zr", "Zr", "Zr", "Zr"], "cartesian_positions_angstrom": [[-7.985, -7.217, -13.993], [-4.778, -7.485, -14.03], [-1.707, -3.974, -13.382], [-3.29, -1.19, -13.466], [-6.403, -1.244, -13.408], [-4.88, -4.014, -13.324], [-6.41, -7.893, -12.036], [-3.192, -7.904, -12.049], [-8.012, -6.032, -11.035], [-4.795, -6.057, -11.053], [-4.806, -0.388, -10.727], [-3.213, -3.243, -10.684], [-1.602, -0.385, -10.743], [-6.422, -3.256, -10.684], [-4.811, -2.275, -8.871], [-1.607, -2.261, -8.87], [-3.205, -5.678, -8.876], [-6.406, -5.678, -8.879], [-8.009, -6.866, -8.826], [-4.804, -6.861, -8.828], [-6.412, -1.097, -8.751], [-3.21, -1.093, -8.751], [-4.808, -3.383, -7.262], [-1.604, -3.387, -7.267], [-6.409, -4.515, -7.259], [-3.206, -4.515, -7.257], [-8.011, -7.937, -7.226], [-4.806, -7.938, -7.228], [-3.204, -9.056, -7.145], [-6.41, -9.056, -7.143], [-8.012, -6.791, -5.619], [-6.409, -1.144, -5.586], [-4.808, -6.791, -5.62], [-3.204, -1.144, -5.585], [-4.807, -2.277, -5.614], [-6.41, -5.652, -5.632], [-1.602, -2.278, -5.618], [-3.205, -5.652, -5.631], [-6.409, -4.532, -4.006], [-8.012, -7.931, -4.006], [-3.205, -4.532, -4.006], [-4.807, -7.931, -4.006], [-3.205, 0.0, -4.006], [-4.807, -3.399, -4.006], [0.0, 0.0, -4.006], [-1.602, -3.399, -4.006], [-4.807, -2.266, -2.403], [-6.409, -5.665, -2.403], [-1.602, -2.266, -2.403], [-3.205, -5.665, -2.403], [-4.807, -6.798, -2.403], [-3.205, -1.133, -2.403], [-8.012, -6.798, -2.403], [-6.409, -1.133, -2.403], [-3.205, 0.0, -0.801], [-4.807, -3.399, -0.801], [0.0, 0.0, -0.801], [-1.602, -3.399, -0.801], [-3.205, -4.532, -0.801], [-4.807, -7.931, -0.801], [-6.409, -4.532, -0.801], [-8.012, -7.931, -0.801], [-4.807, -6.798, 0.801], [-3.205, -1.133, 0.801], [-8.012, -6.798, 0.801], [-6.409, -1.133, 0.801], [-1.602, -2.266, 0.801], [-3.205, -5.665, 0.801], [-4.807, -2.266, 0.801], [-6.409, -5.665, 0.801], [-3.205, -4.532, 2.403], [-4.807, -7.931, 2.403], [-6.409, -4.532, 2.403], [-8.012, -7.931, 2.403], [0.0, 0.0, 2.403], [-1.602, -3.399, 2.403], [-3.205, 0.0, 2.403], [-4.807, -3.399, 2.403], [-1.602, -2.266, 4.006], [-3.205, -5.665, 4.006], [-4.807, -2.266, 4.006], [-6.409, -5.665, 4.006], [-8.012, -6.798, 4.006], [-6.409, -1.133, 4.006], [-4.807, -6.798, 4.006], [-3.205, -1.133, 4.006], [-0.004, -0.012, 5.618], [-1.607, -3.377, 5.616], [-3.205, -0.019, 5.62], [-4.811, -3.381, 5.635], [-6.413, -4.512, 5.587], [-8.006, -7.945, 5.632], [-3.207, -4.519, 5.591], [-4.812, -7.951, 5.604], [-4.816, -6.769, 7.133], [-6.404, -5.641, 7.163], [-3.207, -5.69, 7.142], [-8.0, -6.767, 7.197], [-1.626, -2.255, 7.255], [-4.814, -2.271, 7.297], [-6.404, -1.109, 7.284], [-3.248, -1.099, 7.299], [-3.244, -8.854, 8.741], [-3.226, -4.675, 8.736], [-1.644, -3.585, 8.769], [-6.41, -4.594, 8.767], [-6.462, -8.95, 8.846], [-4.745, -3.449, 8.908], [-4.881, -7.765, 8.85], [-8.042, -7.783, 8.926], [-1.532, -1.275, 9.782], [-4.915, -5.54, 10.434], [-8.008, -5.435, 10.635], [-5.566, -1.239, 11.057], [-3.342, -8.042, 11.115], [-3.915, -2.884, 11.573], [-6.735, -8.413, 11.343], [-6.453, -4.25, 12.317], [-6.183, -6.272, 12.343], [-2.031, -1.161, 12.454], [-3.296, -5.432, 12.544], [-8.578, -8.57, 13.56], [-6.169, -1.832, 13.732], [-4.599, -7.619, 13.779], [-7.721, -6.329, 14.037], [-4.963, -4.717, 14.343], [-2.211, -3.441, 14.064], [-3.339, -0.626, 14.645], [-4.439, -2.521, 16.63], [-8.974, -8.39, 16.282], [-3.212, -5.358, 16.644], [-1.354, -1.799, 16.748], [-5.844, -7.467, 16.652], [-6.628, -4.588, 16.938], [-2.717, -3.432, 19.142], [-3.922, -0.465, 18.709], [-7.83, -6.486, 19.012], [-6.043, -2.846, 19.345], [-4.13, -8.977, 18.932], [-4.681, -5.907, 19.225]]}}], "notes_on_the_results": {"notes": ["in cell 1 the two interfaces together are rich in the semiconductor's anions, as the search could choose among a face's endings and add atoms; a real contact with fewer to draw on could have another barrier", "in its cell the two crystals have mixed, so the interface isn't abrupt: the barrier there is that of the mixed layer found, and not of the contact's own crystal and face, and the interface energy includes the heat of that reaction, as far as this thin cell and short search let it go", "the search could add or remove atoms at the chemical potentials given, as if from a reservoir, and the interface energy includes what that gained; had the two crystals been their only source, with pure elements left over, the same cells would give −1.14 J/m², or less if those elements reacted in turn"]}, "run_times": ["structure search with the learned potential PET-MAD (140 atoms): 913 s on 16 vCPUs (AMD EPYC).", "r²SCAN relaxation in our DFT code (140 atoms): 237 s on 16 vCPUs (AMD EPYC).", "r²SCAN single point in our DFT code (140 atoms): 441 s on 16 vCPUs (AMD EPYC)."]}